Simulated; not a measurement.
{"formula": "Ba4IrAuBr2", "space_group": "P2/m", "property": "relaxed structure and formation energy", "method": {"name": "r²SCAN+rVV10", "program": "our DFT code"}, "notes": ["A learned potential took the relaxation's first steps, and DFT finished it. No distortion of lower symmetry was looked for, except any that an order of spins or orbitals brings, so the crystal may be unstable against one.", "The values with spin–orbit coupling rest on a further run, with no atom moved. All the others leave it out. In our tests on six compounds, our DFT code and VASP differed by 0.01 eV per atom on average in the coupling's effect on the formation energy.", "The hull is built from a list of measured and predicted phases of these elements, in the same method. Most of those were relaxed by a learned potential and then loosely by DFT, which in a few left the potential's cell as it was.", "In our tests the cohesive energies of 22 transition metals missed by 0.4 eV per atom on average, and a compound carries its elements' errors in proportion.", "The states at the Fermi level are averaged over about 0.1 eV.", "A label such as Ba1 counts that element's sites, in the structure's order.", "The formation energy is relative to bcc Ba, fcc Ir, fcc Au and solid Br₂.", "Our list of phases has no other structure of this formula, so none was compared."], "structure": {"cell": {"a": 7.807, "b": 4.498, "c": 8.532, "beta": 107.2}, "sites": [["Ba", "2m", 0.241, 0, 0.7805], ["Ba", "2n", 0.2239, 0.5, 0.2128], ["Ir", "1a", 0, 0, 0], ["Au", "1e", 0.5, 0.5, 0], ["Br", "1f", 0, 0.5, 0.5], ["Br", "1g", 0.5, 0, 0.5]], "relaxed_in": "r²SCAN+rVV10", "before_relaxation": {"source": "a calculated one from the Alexandria database", "space_group": "P2/m", "cell": {"a": 8.017, "b": 4.596, "c": 8.696, "beta": 107.24}, "sites": [["Ba", "2m", 0.2408, 0, 0.7823], ["Ba", "2n", 0.2221, 0.5, 0.2121], ["Ir", "1a", 0, 0, 0], ["Au", "1e", 0.5, 0.5, 0], ["Br", "1f", 0, 0.5, 0.5], ["Br", "1g", 0.5, 0, 0.5]]}}, "values": {"formation_energy_eV_per_atom": -1.211, "energy_above_hull_meV_per_atom": 28, "cohesive_energy_eV_per_atom": 4.12, "band_gap_eV": 0.0, "states_at_fermi_level_per_eV_per_atom": 0.66, "unenhanced_sommerfeld_coefficient_mJ_per_K2_per_mol_of_atoms": 1.55, "density_g_per_cm3": 6.37, "volume_Å3_per_atom": 35.77, "magnetic_order": "none", "formation_energy_with_spin_orbit_eV_per_atom": -1.189, "band_gap_with_spin_orbit_eV": 0.0, "states_at_fermi_level_with_spin_orbit_per_eV_per_atom": 0.7, "dimensions_of_bonding": 3, "is_polar": false, "nearest_neighbours_Å": {"Ba–Ir": 3.02, "Ba–Au": 3.2, "Ba–Br": 3.4}, "neighbours": {"Ba1": "1 Ir at 3.02 Å, 2 Au at 3.23 Å and 3 Br (2 at 3.41 and 1 at 3.56 Å)", "Ba2": "2 Ir at 3.09 Å, 1 Au at 3.20 Å and 3 Br (1 at 3.40 and 2 at 3.55 Å)", "Ir": "6 Ba (2 at 3.02 and 4 at 3.09 Å) [octahedron, angles 87 to 93°]", "Au": "6 Ba (2 at 3.20 and 4 at 3.23 Å) [octahedron, angles 85 to 95°]", "Br1": "6 Ba (2 at 3.40 and 4 at 3.41 Å) [BrBa₆ octahedron, angles 78 to 102°]", "Br2": "6 Ba (4 at 3.55 and 2 at 3.56 Å) [BrBa₆ octahedron, angles 79 to 101°]"}, "lowest_mixture_of_other_formulas": [{"formula": "Ba3IrBr2", "space_group": "Fddd", "share_of_atoms": 0.75, "formation_energy_eV_per_atom": -1.399, "structure_is_from": "Alexandria"}, {"formula": "BaAu", "space_group": "Pnma", "share_of_atoms": 0.25, "formation_energy_eV_per_atom": -0.756, "structure_is_from": "the Materials Project"}], "energy_above_that_mixture_meV_per_atom": 28}, "notes_on_the_results": {"notes": ["Through its 3 Br, each Ba shares edges with 3 Ba, and corners with 9 Ba (Ba–Br–Ba 78 to 180°). That count leaves out Ir and Au.", "No moments survive from a start with parallel spins. The first, coarse run had moments, which died in the relaxation."], "on_the_method": {"known_error": "On compounds with a large volume per atom in our tests, it missed measured formation enthalpies by 0.06 eV per atom and volumes by 1.7% on average. Its competing phases and elements may have used any of our builds. Put on one zero, their energies agreed within 0.13 meV per atom in nine of ten, but about one magnetic run in fifty ended in another state."}}, "run_times": {"relaxation_and_ground_state": ["The learned potential PET-MAD, first guess at the structure, which DFT may not use (8 atoms): 11 s on 4 vCPUs (Intel Xeon).", "Our DFT code, r²SCAN+rVV10 single point, 2 runs (8 atoms): 13 s (32 k-points, spin-polarised) and 14 s (120 k-points, light settings) on 4 vCPUs (Intel Xeon).", "Our DFT code, r²SCAN+rVV10 single point (8 atoms, 120 k-points, spin-polarised, light settings): 18 s on 16 vCPUs (Intel Xeon).", "Our DFT code, r²SCAN+rVV10 relaxation, 2 runs (8 atoms): 15 s (320 k-points, 4 steps) and 24 s (140 k-points, spin-polarised, 6 steps) on 16 vCPUs (Intel Xeon).", "Our DFT code, r²SCAN+rVV10 single point with band energies (8 atoms, 168 k-points, bands at 251 k-points): 19 s on 16 vCPUs (Intel Xeon).", "Our DFT code, r²SCAN+rVV10 single point with density of states (8 atoms, 72 k-points, 576-point k-mesh for the density of states): 17 s on 16 vCPUs (Intel Xeon).", "Our DFT code, r²SCAN+rVV10+SOC single point with density of states (8 atoms, 72 k-points, 576-point k-mesh for the density of states): 44 s on 16 vCPUs (Intel Xeon).", "Together these used 39 vCPU-minutes."]}}